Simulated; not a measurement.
{"series": "Responses to fields and strains: Al0.75Sc0.25N with n Y on cation sites, in a cell of 48 formula units, as a film at -1% strain", "what_changes": "the number n", "about": "These values are gathered from the members' own records, and the series may have further members that aren't given here. A pair of members is compared in the methods that have both. The methods disagree on it if two put it in opposite orders, each by more than any stated margin, and it's otherwise too close to tell if one is within that margin. Signs are counted likewise. A percentage is null where the mean size is within the margin. Agreement between methods doesn't show that they're right.", "quantities": [{"quantity": "the wurtzite phase's static permittivity along c", "methods_and_checks": ["DFT, for one domain at 0 K, from structures that the learned potential PET-MAD proposed. Each functional has its own relaxations. Against measurements, the static permittivity of stress-free cells in r²SCAN+rVV10 had errors of −35 to +15% (9 values) in AlN and its alloys."], "members": [{"member": "n = 0 (Al36Sc12N48)", "r²SCAN+rVV10": 11.41, "r²SCAN": 11.44, "PBEsol": 12.16, "LDA": 11.94}, {"member": "n = 4 (Al32Sc12Y4N48)", "r²SCAN+rVV10": 12.67, "r²SCAN": 12.71, "PBEsol": 13.53, "LDA": 13.31}, {"member": "n = 8 (Al28Sc12Y8N48)", "r²SCAN+rVV10": 13.7, "r²SCAN": 13.73, "PBEsol": 14.64, "LDA": 14.42}], "agreement": {"margin": 0.05, "all methods": {"on_each_member's_sign": {"agree": 3, "disagree": 0}, "on_each_pair's_order": {"agree": 3, "disagree": 0}}, "r²SCAN against r²SCAN+rVV10": {"on_each_member's_sign": {"agree": 3, "disagree": 0}, "on_each_pair's_order": {"agree": 3, "disagree": 0}, "mean_difference": 0.0333, "mean_absolute_difference_as_percent_of_the_mean_size": 0.3, "mean_absolute_difference_in_changes_between_members_as_percent_of_their_mean_size": 0.4}, "PBEsol against r²SCAN+rVV10": {"on_each_member's_sign": {"agree": 3, "disagree": 0}, "on_each_pair's_order": {"agree": 3, "disagree": 0}, "mean_difference": 0.85, "mean_absolute_difference_as_percent_of_the_mean_size": 6.7, "mean_absolute_difference_in_changes_between_members_as_percent_of_their_mean_size": 8.3}, "LDA against r²SCAN+rVV10": {"on_each_member's_sign": {"agree": 3, "disagree": 0}, "on_each_pair's_order": {"agree": 3, "disagree": 0}, "mean_difference": 0.63, "mean_absolute_difference_as_percent_of_the_mean_size": 5.0, "mean_absolute_difference_in_changes_between_members_as_percent_of_their_mean_size": 8.3}}}, {"quantity": "the wurtzite phase's e33, in C/m²", "methods_and_checks": ["DFT, for one domain at 0 K, from structures that the learned potential PET-MAD proposed. Each functional has its own relaxations. Against measurements, the constants e of stress-free cells in r²SCAN+rVV10 had errors of −13 to +24% (14 values) in AlN and its alloys."], "members": [{"member": "n = 0 (Al36Sc12N48)", "r²SCAN+rVV10": 1.95, "r²SCAN": 1.88, "PBEsol": 2.03, "LDA": 2.15}, {"member": "n = 4 (Al32Sc12Y4N48)", "r²SCAN+rVV10": 2.12, "r²SCAN": 2.05, "PBEsol": 2.24, "LDA": 2.36}, {"member": "n = 8 (Al28Sc12Y8N48)", "r²SCAN+rVV10": 2.27, "r²SCAN": 2.18, "PBEsol": 2.42, "LDA": 2.56}], "agreement": {"margin": 0.015, "all methods": {"on_each_member's_sign": {"agree": 3, "disagree": 0}, "on_each_pair's_order": {"agree": 3, "disagree": 0}}, "r²SCAN against r²SCAN+rVV10": {"on_each_member's_sign": {"agree": 3, "disagree": 0}, "on_each_pair's_order": {"agree": 3, "disagree": 0}, "mean_difference": -0.0767, "mean_absolute_difference_as_percent_of_the_mean_size": 3.6, "mean_absolute_difference_in_changes_between_members_as_percent_of_their_mean_size": 6.2}, "PBEsol against r²SCAN+rVV10": {"on_each_member's_sign": {"agree": 3, "disagree": 0}, "on_each_pair's_order": {"agree": 3, "disagree": 0}, "mean_difference": 0.117, "mean_absolute_difference_as_percent_of_the_mean_size": 5.5, "mean_absolute_difference_in_changes_between_members_as_percent_of_their_mean_size": 21.9}, "LDA against r²SCAN+rVV10": {"on_each_member's_sign": {"agree": 3, "disagree": 0}, "on_each_pair's_order": {"agree": 3, "disagree": 0}, "mean_difference": 0.243, "mean_absolute_difference_as_percent_of_the_mean_size": 11.5, "mean_absolute_difference_in_changes_between_members_as_percent_of_their_mean_size": 28.1}}}, {"quantity": "the wurtzite phase's d33 with its plane clamped, in pm/V", "methods_and_checks": ["DFT, for one domain at 0 K, from structures that the learned potential PET-MAD proposed. Each functional has its own relaxations. Against measurements, the constants d of stress-free cells in r²SCAN+rVV10 had errors of −22 to +28% (9 values) in AlN and its alloys."], "members": [{"member": "n = 0 (Al36Sc12N48)", "r²SCAN+rVV10": 7.1, "r²SCAN": 6.79, "PBEsol": 8.1, "LDA": 8.34}, {"member": "n = 4 (Al32Sc12Y4N48)", "r²SCAN+rVV10": 8.72, "r²SCAN": 8.4, "PBEsol": 10.19, "LDA": 10.37}, {"member": "n = 8 (Al28Sc12Y8N48)", "r²SCAN+rVV10": 10.84, "r²SCAN": 10.37, "PBEsol": 12.89, "LDA": 13.19}], "agreement": {"margin": 0.05, "all methods": {"on_each_member's_sign": {"agree": 3, "disagree": 0}, "on_each_pair's_order": {"agree": 3, "disagree": 0}}, "r²SCAN against r²SCAN+rVV10": {"on_each_member's_sign": {"agree": 3, "disagree": 0}, "on_each_pair's_order": {"agree": 3, "disagree": 0}, "mean_difference": -0.367, "mean_absolute_difference_as_percent_of_the_mean_size": 4.1, "mean_absolute_difference_in_changes_between_members_as_percent_of_their_mean_size": 4.3}, "PBEsol against r²SCAN+rVV10": {"on_each_member's_sign": {"agree": 3, "disagree": 0}, "on_each_pair's_order": {"agree": 3, "disagree": 0}, "mean_difference": 1.51, "mean_absolute_difference_as_percent_of_the_mean_size": 17.0, "mean_absolute_difference_in_changes_between_members_as_percent_of_their_mean_size": 28.1}, "LDA against r²SCAN+rVV10": {"on_each_member's_sign": {"agree": 3, "disagree": 0}, "on_each_pair's_order": {"agree": 3, "disagree": 0}, "mean_difference": 1.75, "mean_absolute_difference_as_percent_of_the_mean_size": 19.7, "mean_absolute_difference_in_changes_between_members_as_percent_of_their_mean_size": 29.7}}}, {"quantity": "the wurtzite phase's thickness coupling kt², in %", "methods_and_checks": ["DFT, for one domain at 0 K, from structures that the learned potential PET-MAD proposed. Each functional has its own relaxations. Against measurements, the coupling of stress-free cells in r²SCAN+rVV10 had errors of −4 to +94% (7 values) in AlN and its alloys."], "members": [{"member": "n = 0 (Al36Sc12N48)", "r²SCAN+rVV10": 12.0, "r²SCAN": 11.2, "PBEsol": 13.3, "LDA": 14.5}, {"member": "n = 4 (Al32Sc12Y4N48)", "r²SCAN+rVV10": 14.1, "r²SCAN": 13.2, "PBEsol": 16.0, "LDA": 17.2}, {"member": "n = 8 (Al28Sc12Y8N48)", "r²SCAN+rVV10": 16.9, "r²SCAN": 15.7, "PBEsol": 19.4, "LDA": 20.9}], "agreement": {"margin": 0.15, "all methods": {"on_each_member's_sign": {"agree": 3, "disagree": 0}, "on_each_pair's_order": {"agree": 3, "disagree": 0}}, "r²SCAN against r²SCAN+rVV10": {"on_each_member's_sign": {"agree": 3, "disagree": 0}, "on_each_pair's_order": {"agree": 3, "disagree": 0}, "mean_difference": -0.967, "mean_absolute_difference_as_percent_of_the_mean_size": 6.7, "mean_absolute_difference_in_changes_between_members_as_percent_of_their_mean_size": 8.2}, "PBEsol against r²SCAN+rVV10": {"on_each_member's_sign": {"agree": 3, "disagree": 0}, "on_each_pair's_order": {"agree": 3, "disagree": 0}, "mean_difference": 1.9, "mean_absolute_difference_as_percent_of_the_mean_size": 13.3, "mean_absolute_difference_in_changes_between_members_as_percent_of_their_mean_size": 24.5}, "LDA against r²SCAN+rVV10": {"on_each_member's_sign": {"agree": 3, "disagree": 0}, "on_each_pair's_order": {"agree": 3, "disagree": 0}, "mean_difference": 3.2, "mean_absolute_difference_as_percent_of_the_mean_size": 22.3, "mean_absolute_difference_in_changes_between_members_as_percent_of_their_mean_size": 30.6}}}, {"quantity": "the wurtzite phase's C33, in GPa", "methods_and_checks": ["DFT, for one domain at 0 K, from structures that the learned potential PET-MAD proposed. Each functional has its own relaxations. Against measurements, the stiffness of stress-free cells in r²SCAN+rVV10 had errors of −16 to +14% (19 values) in AlN and its alloys."], "members": [{"member": "n = 0 (Al36Sc12N48)", "r²SCAN+rVV10": 275.0, "r²SCAN": 276.0, "PBEsol": 251.0, "LDA": 258.0}, {"member": "n = 4 (Al32Sc12Y4N48)", "r²SCAN+rVV10": 243.0, "r²SCAN": 244.0, "PBEsol": 220.0, "LDA": 227.0}, {"member": "n = 8 (Al28Sc12Y8N48)", "r²SCAN+rVV10": 209.0, "r²SCAN": 211.0, "PBEsol": 188.0, "LDA": 194.0}], "agreement": {"margin": 1.5, "all methods": {"on_each_member's_sign": {"agree": 3, "disagree": 0}, "on_each_pair's_order": {"agree": 3, "disagree": 0}}, "r²SCAN against r²SCAN+rVV10": {"on_each_member's_sign": {"agree": 3, "disagree": 0}, "on_each_pair's_order": {"agree": 3, "disagree": 0}, "mean_difference": 1.33, "mean_absolute_difference_as_percent_of_the_mean_size": 0.6, "mean_absolute_difference_in_changes_between_members_as_percent_of_their_mean_size": 1.5}, "PBEsol against r²SCAN+rVV10": {"on_each_member's_sign": {"agree": 3, "disagree": 0}, "on_each_pair's_order": {"agree": 3, "disagree": 0}, "mean_difference": -22.7, "mean_absolute_difference_as_percent_of_the_mean_size": 9.4, "mean_absolute_difference_in_changes_between_members_as_percent_of_their_mean_size": 4.5}, "LDA against r²SCAN+rVV10": {"on_each_member's_sign": {"agree": 3, "disagree": 0}, "on_each_pair's_order": {"agree": 3, "disagree": 0}, "mean_difference": -16.0, "mean_absolute_difference_as_percent_of_the_mean_size": 6.6, "mean_absolute_difference_in_changes_between_members_as_percent_of_their_mean_size": 3.0}}}]}